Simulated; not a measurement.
{"formula": "Y3Ir", "space_group": "Pnma", "property": "Bader charges", "method": {"name": "r²SCAN, with Bader's analysis of the density", "program": "our DFT code", "known_error": "In our tests on over 100 crystals, our DFT code's and VASP's mean charges of an element differed by 0.01 e in the median, and by about 0.3 e at most, in perchlorates, where our DFT code's match a calculation with all the electrons."}, "notes": ["A Bader charge is not an oxidation state: in a salt it's usually smaller, and in an alloy it also counts how the atoms share the space.", "Our own script averages the atoms' charges, and gives any maximum of the density on a bond between two like atoms of a non-metal or metalloid to those atoms.", "Electrons between the atoms, as in an electride, count as an atom's unless the density has a maximum there.", "The values leave out spin–orbit coupling."], "caution": "The crystal's structure or ground state is in some doubt; see the notes after the results.", "values": {"mean_charges_e": {"Y": 1.08, "Ir": -3.25}, "mean_basin_volumes_Å3": {"Y": 22.4, "Ir": 41.4}}, "structure": {"cell": {"a": 7.242, "b": 9.297, "c": 6.456}, "sites": [["Y", "4c", 0.0388, 0.25, 0.1312], ["Y", "8d", 0.173, 0.0644, 0.6775], ["Ir", "4c", 0.3848, 0.25, 0.9607]], "relaxed_in": "r²SCAN", "starting_structure": "a calculated one from the Materials Project"}, "ground_state": {"method": "r²SCAN", "program": "our DFT code", "energy_above_hull_meV_per_atom": 2, "magnetic_order": "none"}, "notes_on_the_results": {"notes": ["The remaining notes are on the crystal's structure and ground state.", "Spin–orbit coupling takes the ground state's density of states at the Fermi level from 0.98 to 0.78 per eV per atom. So large a change may come from a sharp peak, and is then unreliable."]}, "run_times": {"this_property": ["Our DFT code, r²SCAN single point with Bader charges (16 atoms, 200 k-points): 16 s on 16 vCPUs (AMD EPYC)."]}}